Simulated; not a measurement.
{"material": "amorphous Si₀.₉Be₀.₁O₁.₉ on Si", "family": "amorphous insulators on silicon, germanium and other cubic channels", "design": {"channel": "Si", "host": "Si", "guest": "Be", "share": 0.1, "nitrogen": 0}, "what": "one cell of amorphous Si₀.₉Be₀.₁O₁.₉", "formula": "Be4O76Si36", "method": "Quenched from the melt with the learned potential PET-MAD, which also gave the vibrations, and relaxed with its cell in r²SCAN (our DFT code). The gap with vibrations is from one snapshot, so its difference from the gap at rest is noisy. A gap is at Γ. It passes over one filled level for every 20 anions, and up to as many empty ones that are spread over fewer than ten atoms. The optical permittivity is from r²SCAN in VASP.", "check_against_measurements": {"summary": "This method failed its check, against internal photoemission from one group on 12 channels and photoemission from seven groups on silicon. Between channels, a change in the insulator's conduction edge over the channel's valence edge was 0.68 eV off (root mean square), where 0.5 was allowed and predicting no change gives 0.70. A change of insulator was 0.69 eV off for electrons, against 0.64, and 0.87 for holes, against 0.92. Without silica, both were about twice as far off as predicting no change. Against internal photoemission, the conduction edges of insulators other than silica lay 0.5 eV too low on silicon, on average, and 0.5 eV too high on germanium. Barriers for holes were 0.7 eV too high on average, and Al₂O₃'s and HfO₂'s on silicon 0.9 to 2.3 eV too high. Nine of the alloy channels weren't compared, SiGe among them. The channel's gap, which the barrier for electrons subtracts, is unchecked, as are the density, the permittivity and the bonds.", "properties": {}}, "caveats": ["By our own rule, a cell is partly crystallised if its cations' strongest Bragg peak is over half a perfect crystal's. Glassy ones have 0.15 to 0.4 of it, and some lie between.", "The hybrid's gaps of these glasses can miss those of real films by about 2 eV either way. Silica's is 9.9 eV against a measured 8.9 (Afanas'ev and Stesmans, 2000)."], "quench_ps": 13.8, "partly_crystallised": false, "density_g_cm3": 2.256, "optical_permittivity_zz": 2.147, "gap_ev": {"r2scan": 5.837, "hse06": 6.958, "dielectric_dependent_pbe0": 9.937, "dielectric_dependent_pbe0_with_vibrations": 9.639}, "cations": {"Be": {"anions_around": 2.75, "median_bond_angstrom": 1.5}, "Si": {"anions_around": 4.0, "median_bond_angstrom": 1.619}}, "largest_force_left_ev_angstrom": 0.036, "structure_from_learned_potential": {"lattice_angstrom": [[11.857, 0.0, 0.0], [0.0, 11.857, 0.0], [0.0, 0.0, 11.857]], "sites_fractional": [["O", 0.4328, 0.3388, 0.1322], ["O", 0.9978, 0.1976, 0.9756], ["O", 0.6849, 0.5799, 0.5587], ["O", 0.0313, 0.4855, 0.2859], ["Si", 0.2106, 0.6342, 0.5885], ["O", 0.4751, 0.5195, 0.6009], ["O", 0.119, 0.053, 0.8699], ["Si", 0.8477, 0.2287, 0.3517], ["Si", 0.0781, 0.1829, 0.8691], ["Si", 0.3785, 0.4821, 0.5116], ["O", 0.2244, 0.8591, 0.9063], ["Si", 0.8262, 0.9468, 0.8427], ["Si", 0.0171, 0.8386, 0.2073], ["O", 0.4983, 0.9482, 0.7079], ["Si", 0.7546, 0.3115, 0.5803], ["O", 0.8351, 0.5669, 0.2082], ["Si", 0.8254, 0.5488, 0.5516], ["Si", 0.6265, 0.4525, 0.8744], ["Si", 0.2558, 0.3791, 0.8711], ["Si", 0.8555, 0.6716, 0.1222], ["O", 0.9704, 0.5516, 0.8301], ["O", 0.7782, 0.2351, 0.6914], ["O", 0.8409, 0.0824, 0.8371], ["O", 0.8056, 0.2382, 0.4793], ["Si", 0.0822, 0.8104, 0.4613], ["Si", 0.103, 0.5806, 0.8163], ["O", 0.6072, 0.2046, 0.1179], ["O", 0.382, 0.5845, 0.4148], ["O", 0.8441, 0.6206, 0.997], ["O", 0.337, 0.034, 0.8373], ["O", 0.3585, 0.6766, 0.8667], ["Be", 0.5137, 0.2857, 0.4811], ["O", 0.8527, 0.3573, 0.3008], ["O", 0.2233, 0.4129, 0.1901], ["O", 0.1439, 0.6556, 0.9232], ["O", 0.1367, 0.8852, 0.1662], ["Si", 0.4926, 0.6737, 0.8991], ["Si", 0.2558, 0.7313, 0.9414], ["O", 0.2503, 0.5051, 0.5653], ["O", 0.3175, 0.0359, 0.6107], ["O", 0.754, 0.1576, 0.2827], ["O", 0.9032, 0.0597, 0.6257], ["O", 0.0211, 0.8138, 0.3416], ["O", 0.7704, 0.7808, 0.1341], ["O", 0.1774, 0.9057, 0.4743], ["Si", 0.2191, 0.9941, 0.1751], ["O", 0.8304, 0.4239, 0.6033], ["O", 0.8443, 0.9013, 0.968], ["O", 0.0279, 0.3101, 0.1547], ["O", 0.5393, 0.7991, 0.8724], ["O", 0.1352, 0.2936, 0.3464], ["O", 0.4649, 0.7709, 0.2128], ["Si", 0.5317, 0.2943, 0.049], ["Si", 0.8951, 0.4882, 0.303], ["O", 0.2468, 0.0351, 0.0471], ["O", 0.8602, 0.5443, 0.4207], ["Si", 0.4018, 0.7088, 0.4688], ["O", 0.1084, 0.9883, 0.6577], ["O", 0.4087, 0.3595, 0.4667], ["O", 0.3003, 0.4358, 0.9875], ["O", 0.9657, 0.1586, 0.3507], ["Be", 0.5908, 0.4804, 0.5804], ["Si", 0.8108, 0.9092, 0.1006], ["O", 0.5592, 0.5679, 0.8449], ["Be", 0.8684, 0.7603, 0.5621], ["O", 0.3624, 0.3523, 0.7913], ["O", 0.6131, 0.7557, 0.6788], ["O", 0.9161, 0.4079, 0.9932], ["O", 0.1256, 0.6865, 0.4914], ["O", 0.6036, 0.4029, 0.001], ["O", 0.6266, 0.355, 0.5516], ["O", 0.5395, 0.1703, 0.4437], ["O", 0.1526, 0.1195, 0.4772], ["O", 0.3366, 0.9586, 0.2301], ["Si", 0.728, 0.1503, 0.1489], ["Si", 0.473, 0.2743, 0.8073], ["Si", 0.1952, 0.0157, 0.5545], ["Si", 0.4264, 0.8766, 0.2923], ["O", 0.3844, 0.5534, 0.1692], ["O", 0.5099, 0.6602, 0.0327], ["Si", 0.1057, 0.3781, 0.2438], ["Si", 0.647, 0.7195, 0.5532], ["O", 0.4666, 0.1682, 0.7217], ["Si", 0.3364, 0.4357, 0.1205], ["O", 0.9217, 0.9329, 0.1781], ["Si", 0.8734, 0.5135, 0.9178], ["O", 0.9235, 0.8895, 0.7615], ["O", 0.3236, 0.7141, 0.5838], ["O", 0.7591, 0.4758, 0.8528], ["Si", 0.8798, 0.1526, 0.7261], ["Si", 0.4035, 0.0459, 0.7186], ["O", 0.7279, 0.0168, 0.1145], ["Si", 0.4141, 0.6794, 0.1271], ["O", 0.4794, 0.2318, 0.9382], ["O", 0.8922, 0.6464, 0.6125], ["O", 0.1875, 0.2617, 0.8853], ["O", 0.1568, 0.0889, 0.2529], ["O", 0.5366, 0.7306, 0.478], ["O", 0.2991, 0.7306, 0.0709], ["O", 0.0007, 0.2109, 0.7578], ["Si", 0.5871, 0.8596, 0.7612], ["O", 0.5829, 0.3551, 0.7871], ["O", 0.8225, 0.2284, 0.0895], ["O", 0.1374, 0.6482, 0.7029], ["Si", 0.979, 0.9491, 0.6519], ["Si", 0.939, 0.2887, 0.0548], ["Be", 0.5398, 0.0659, 0.3869], ["O", 0.1702, 0.4633, 0.8108], ["O", 0.5269, 0.9554, 0.334], ["O", 0.7554, 0.787, 0.5118], ["Si", 0.2333, 0.9944, 0.9168], ["O", 0.7033, 0.9218, 0.7925], ["O", 0.3589, 0.8122, 0.3924], ["O", 0.9754, 0.8487, 0.5519], ["O", 0.9819, 0.7225, 0.1442], ["Si", 0.1033, 0.162, 0.3564]]}, "structure_after_r2scan": {"lattice_angstrom": [[11.694, 0.053, -0.221], [0.053, 11.662, -0.042], [-0.221, -0.042, 12.22]], "sites_fractional": [["O", 0.4277, 0.3375, 0.1265], ["O", 0.9982, 0.1886, 0.9822], ["O", 0.6837, 0.5809, 0.5516], ["O", 0.0301, 0.4882, 0.2858], ["Si", 0.2032, 0.6359, 0.5886], ["O", 0.4742, 0.5193, 0.6033], ["O", 0.1181, 0.0546, 0.8669], ["Si", 0.8515, 0.2277, 0.3505], ["Si", 0.0742, 0.1854, 0.876], ["Si", 0.3727, 0.4787, 0.5183], ["O", 0.2201, 0.859, 0.9061], ["Si", 0.8353, 0.9459, 0.8384], ["Si", 0.0201, 0.8394, 0.2115], ["O", 0.4993, 0.9404, 0.7202], ["Si", 0.7561, 0.31, 0.5675], ["O", 0.8313, 0.5647, 0.1995], ["Si", 0.826, 0.5517, 0.5371], ["Si", 0.6273, 0.4464, 0.8806], ["Si", 0.2529, 0.3822, 0.8733], ["Si", 0.859, 0.6698, 0.118], ["O", 0.9655, 0.5542, 0.8229], ["O", 0.7773, 0.2435, 0.6822], ["O", 0.8339, 0.0847, 0.8299], ["O", 0.7992, 0.2297, 0.4703], ["Si", 0.0756, 0.8139, 0.4625], ["Si", 0.0996, 0.583, 0.8094], ["O", 0.6054, 0.2045, 0.1224], ["O", 0.3733, 0.5784, 0.4206], ["O", 0.8554, 0.6192, 0.9952], ["O", 0.3373, 0.0314, 0.8432], ["O", 0.3602, 0.6792, 0.8702], ["Be", 0.51, 0.2812, 0.4898], ["O", 0.8503, 0.3596, 0.3059], ["O", 0.2163, 0.4181, 0.1779], ["O", 0.1425, 0.6545, 0.9172], ["O", 0.143, 0.881, 0.1759], ["Si", 0.4955, 0.672, 0.9069], ["Si", 0.2553, 0.7307, 0.9407], ["O", 0.2448, 0.5046, 0.5694], ["O", 0.3211, 0.0305, 0.6183], ["O", 0.7678, 0.1525, 0.271], ["O", 0.8992, 0.0658, 0.6276], ["O", 0.0159, 0.8231, 0.3433], ["O", 0.7739, 0.7829, 0.1183], ["O", 0.1765, 0.9045, 0.4808], ["Si", 0.2218, 0.9948, 0.175], ["O", 0.8377, 0.4222, 0.5791], ["O", 0.8593, 0.9052, 0.9621], ["O", 0.0215, 0.3075, 0.16], ["O", 0.5517, 0.7936, 0.879], ["O", 0.1482, 0.2986, 0.3402], ["O", 0.4681, 0.7698, 0.215], ["Si", 0.5294, 0.2931, 0.0499], ["Si", 0.8919, 0.492, 0.2996], ["O", 0.2418, 0.0325, 0.0485], ["O", 0.8541, 0.5578, 0.4088], ["Si", 0.3914, 0.7078, 0.4674], ["O", 0.1093, 0.0014, 0.6519], ["O", 0.4001, 0.3522, 0.4776], ["O", 0.2984, 0.4464, 0.985], ["O", 0.9756, 0.164, 0.3578], ["Be", 0.5903, 0.4822, 0.5765], ["Si", 0.8183, 0.9116, 0.0879], ["O", 0.5577, 0.5632, 0.8533], ["Be", 0.8646, 0.7663, 0.5646], ["O", 0.3584, 0.3488, 0.7981], ["O", 0.6056, 0.7423, 0.6837], ["O", 0.934, 0.4061, 0.9854], ["O", 0.1137, 0.6854, 0.4921], ["O", 0.6038, 0.4002, 0.0039], ["O", 0.6249, 0.3561, 0.5473], ["O", 0.5399, 0.1637, 0.4566], ["O", 0.1699, 0.1228, 0.4717], ["O", 0.3449, 0.9632, 0.228], ["Si", 0.732, 0.1522, 0.1422], ["Si", 0.4713, 0.2694, 0.8147], ["Si", 0.199, 0.0187, 0.5548], ["Si", 0.426, 0.8729, 0.2953], ["O", 0.3857, 0.554, 0.1694], ["O", 0.5121, 0.6601, 0.0373], ["Si", 0.1059, 0.3811, 0.241], ["Si", 0.6397, 0.7211, 0.5591], ["O", 0.4665, 0.1627, 0.7308], ["Si", 0.3321, 0.4389, 0.1157], ["O", 0.9266, 0.9356, 0.1717], ["Si", 0.88, 0.512, 0.9152], ["O", 0.9355, 0.8949, 0.7591], ["O", 0.3156, 0.7183, 0.5783], ["O", 0.7605, 0.4688, 0.8595], ["Si", 0.8755, 0.1578, 0.7265], ["Si", 0.4033, 0.0395, 0.7287], ["O", 0.732, 0.0199, 0.0984], ["Si", 0.4164, 0.6802, 0.1272], ["O", 0.478, 0.2268, 0.9416], ["O", 0.8951, 0.6474, 0.602], ["O", 0.1834, 0.2665, 0.8975], ["O", 0.1604, 0.0912, 0.2514], ["O", 0.5267, 0.734, 0.4838], ["O", 0.2999, 0.7316, 0.0675], ["O", 0.9944, 0.219, 0.7682], ["Si", 0.5915, 0.8482, 0.7668], ["O", 0.5826, 0.3477, 0.7952], ["O", 0.8169, 0.2381, 0.0812], ["O", 0.1346, 0.6523, 0.701], ["Si", 0.9808, 0.9558, 0.6503], ["Si", 0.9404, 0.2874, 0.0531], ["Be", 0.5402, 0.0571, 0.4026], ["O", 0.1673, 0.463, 0.8045], ["O", 0.5281, 0.945, 0.3498], ["O", 0.7452, 0.7977, 0.5272], ["Si", 0.2326, 0.995, 0.9193], ["O", 0.714, 0.9056, 0.789], ["O", 0.3484, 0.8053, 0.3818], ["O", 0.9713, 0.8555, 0.5509], ["O", 0.9856, 0.7187, 0.1531], ["Si", 0.1148, 0.1658, 0.3546]]}, "run_times": ["r²SCAN and HSE06 on the channel's crystal in our DFT code (8 atoms): 26 s on 16 vCPUs (Intel Xeon).", "melt, quench and vibrations of the glass with PET-MAD, 6 runs (116 atoms): 2,391 to 2,605 s each on 4 vCPUs (AMD EPYC).", "r²SCAN relaxation of the glass in our DFT code, 6 runs (116 atoms): 122 to 390 s each on 16 vCPUs (AMD EPYC, Intel Xeon).", "levels of the glass in our DFT code, once with HSE06 and twice with dielectric-dependent PBE0, 6 runs (116 atoms): 245 to 318 s each on 16 vCPUs (AMD EPYC, Intel Xeon).", "melt and quench of the insulator on the channel with PET-MAD, 10 runs (232 atoms): 1,184 to 1,641 s each on 16 vCPUs (AMD EPYC).", "r²SCAN relaxation of the stack in our DFT code, 10 runs (232 atoms): 97 to 376 s each on 16 vCPUs (AMD EPYC, Intel Xeon)."]}